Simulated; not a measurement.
{"formula": "C16H12Br2N4O", "space_group": "Fdd2", "property": "relaxed structure and formation energy", "method": {"name": "r²SCAN+rVV10", "program": "dft", "known_error": "On molecular and organic crystals with hydrogen in our tests, none with a Hubbard U, it put 14 formation energies 0.1 eV per atom below their measured enthalpies, and made volumes 5% too small, on average. Its competing phases and elements may have used any of our builds. Put on one zero, their energies agreed within 0.13 meV per atom in nine of ten, but about one magnetic run in fifty ended in another state."}, "notes": ["The hull is built from a list of measured and predicted phases of these elements, in the same method. Most of those were relaxed by a learned potential and then loosely by DFT, which in a few left the potential's cell as it was.", "The formation energy leaves out zero-point energy, which matters with so much hydrogen.", "The cohesive energy is relative to free atoms, and not to free molecules.", "An organic compound can lie far above the hull and still keep, since its bonds change only over high barriers.", "The groups are judged by their atoms' distances, and leave out bonds to metals.", "A label such as C1 counts that element's sites, in the structure's order.", "The formation energy is relative to graphite, H₂ molecules, O₂ molecules, N₂ molecules and solid Br₂.", "Our list of phases has no other structure of this formula, so none was compared.", "In a crystal of molecules, the gap in r²SCAN+rVV10 was typically 35 to 45% narrower than by G₀W₀ in our tests."], "structure": {"cell": {"a": 13.368, "b": 29.874, "c": 7.383}, "sites": [["C", "16b", 0.0033, 0.0879, 0], ["C", "16b", 0.0153, 0.1347, 0.9877], ["C", "16b", 0.0376, 0.2907, 0.5644], ["C", "16b", 0.0546, 0.3374, 0.5772], ["C", "16b", 0.0747, 0.4302, 0.597], ["C", "16b", 0.0926, 0.157, 0.8935], ["C", "16b", 0.1054, 0.1519, 0.4323], ["C", "16b", 0.1146, 0.106, 0.4235], ["H", "16b", 0.0445, 0.4829, 0.0232], ["H", "16b", 0.0438, 0.1672, 0.505], ["H", "16b", 0.0617, 0.0836, 0.4876], ["H", "16b", 0.0827, 0.4661, 0.6079], ["H", "16b", 0.089, 0.2679, 0.6309], ["H", "16b", 0.1016, 0.3878, 0.0699], ["O", "8a", 0, 0, 0.4435], ["N", "16b", 0.0367, 0.2274, 0.9748], ["N", "16b", 0.1026, 0.2006, 0.8867], ["Br", "16b", 0.0949, 0.0492, 0.8819]], "relaxed_in": "r²SCAN+rVV10", "before_relaxation": {"source": "a measured one from the Crystallography Open Database", "space_group": "Fdd2", "cell": {"a": 13.5, "b": 29.964, "c": 7.556}, "sites": [["C", "16b", 0.0033, 0.0882, 0], ["C", "16b", 0.014, 0.1351, 0.989], ["C", "16b", 0.0388, 0.2911, 0.5653], ["C", "16b", 0.0549, 0.3377, 0.577], ["C", "16b", 0.0727, 0.4299, 0.5948], ["C", "16b", 0.0901, 0.1578, 0.8951], ["C", "16b", 0.1077, 0.1521, 0.4287], ["C", "16b", 0.1157, 0.1069, 0.4223], ["H", "16b", 0.043, 0.4874, 0.0094], ["H", "16b", 0.0539, 0.1652, 0.491], ["H", "16b", 0.0687, 0.0885, 0.481], ["H", "16b", 0.0786, 0.4614, 0.6042], ["H", "16b", 0.0837, 0.2722, 0.6265], ["H", "16b", 0.1127, 0.3904, 0.0826], ["O", "8a", 0, 0, 0.4514], ["N", "16b", 0.033, 0.2279, 0.9768], ["N", "16b", 0.0988, 0.2011, 0.8896], ["Br", "16b", 0.0947, 0.0506, 0.884]]}}, "values": {"formation_energy_eV_per_atom": 0.011, "energy_above_hull_meV_per_atom": 347, "cohesive_energy_eV_per_atom": 5.03, "band_gap_eV": 3.05, "gap_is_direct": false, "least_direct_gap_eV": 3.16, "density_g_per_cm3": 1.96, "volume_Å3_per_atom": 10.53, "magnetic_order": "none", "covalent_groups_of_non_metals_per_formula_unit": {"C8H5BrN2": 2, "H2O": 1}, "dimensions_of_bonding": 0, "is_polar": true, "nearest_neighbours_Å": {"H–O": 0.98, "C–H": 1.08, "C–N": 1.31, "C–C": 1.38, "C–Br": 1.9}, "neighbours": {"C1": "2 C at 1.38 and 1.41 Å (120° apart) and 1 Br at 1.90 Å", "C2 and C4": "3 C at 1.41 to 1.42 Å", "C3 and C6": "1 H at 1.08 to 1.09 Å, 1 N at 1.31 Å and 1 C at 1.41 to 1.42 Å (N–C–C 124°)", "C5, C7 and C8": "1 H at 1.08 to 1.09 Å and 2 C at 1.38 to 1.41 Å (C–C–C 119 to 121°)", "H1": "1 O at 0.98 Å, facing 1 N at 1.88 Å (O–H···N 169°)", "H2, H3, H4, H5 and H6": "1 C at 1.08 to 1.09 Å", "O": "2 H at 0.98 Å (106° apart)", "N1 and N2": "1 C at 1.31 Å and 1 N at 1.36 Å (C–N–N 119 to 120°)", "Br": "1 C at 1.90 Å"}, "lowest_mixture_of_other_formulas": [{"formula": "C", "share_of_atoms": 0.429}, {"formula": "NH4Br", "space_group": "P-43m", "share_of_atoms": 0.343, "formation_energy_eV_per_atom": -0.6, "structure_is_from": "the Materials Project"}, {"formula": "NH4CH2O2N", "space_group": "Ibam", "share_of_atoms": 0.157, "formation_energy_eV_per_atom": -0.731, "structure_is_from": "the Materials Project"}, {"formula": "C3H6N6", "space_group": "P2_1/c", "share_of_atoms": 0.071, "formation_energy_eV_per_atom": -0.23}], "energy_above_that_mixture_meV_per_atom": 347}, "measured": ["Measured at 113 K: a = 13.500 Å, b = 29.964 Å and c = 7.556 Å (Cai, Acta Crystallographica E, 2012; COD 2235866). The relaxed volume is 3.5% smaller. In the measured cell, the relaxed fractional coordinates put every atom but H within 0.06 Å of its measured place, and every H within 0.20 Å. A measured place of H is often rough, above all where it was found with X-rays, which hardly see H and put it too near the atom that it is bonded to."], "notes_on_the_results": {"notes": ["DFT reaches this structure both by itself and after a learned potential has taken the relaxation's first steps. No distortion of lower symmetry was looked for, except any that an order of spins or orbitals brings, so the crystal may be unstable against one.", "The strongest bonds, judged by their lengths, form separate C₈H₅N₂Br and H₂O groups, and the shortest contact between those is H–N at 1.88 Å. Between atoms other than H it is O–N at 2.85 Å.", "No moments survive from a start with parallel spins.", "The band gap is indirect, from the zone-boundary point k = (0.5, 0.5, 0.5) to a point near k = (0.5, 0, 0). The least direct gap lies at a point near k = (0.5, 0, 0.4). Here k is in the reciprocal axes of the conventional cell."]}, "run_times": {"relaxation_and_ground_state": ["The learned potential PET-MAD, first guess at the structure, which DFT may not use (70 atoms): 32 s on 4 vCPUs (Intel Xeon).", "r²SCAN+rVV10 single point, 2 runs (70 atoms, spin-polarised): 18 s (12 k-points) and 20 s (15 k-points) on 16 vCPUs (AMD EPYC).", "r²SCAN+rVV10 relaxation, 5 runs (70 atoms): from 19 s (12 k-points, 6 steps) to 62 s (15 k-points, 15 steps) on 16 vCPUs (AMD EPYC), summing to 2.4 min.", "r²SCAN+rVV10 single point with band energies, 3 runs (70 atoms, 12 k-points): from 22 s (bands at 15 k-points) to 35 s (bands at 41 k-points) on 16 vCPUs (AMD EPYC), summing to 86 s.", "Together these used 74 vCPU-minutes."]}}